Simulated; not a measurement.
{"formula": "LiLa(CN2)2", "space_group": "P2_1/m", "property": "band gap under pressure", "method": {"name": "r²SCAN, from cells of slightly less and more volume with the shape and atoms relaxed, at 0 K", "program": "dft", "known_error": "In our tests of r²SCAN on nine mostly stiff crystals without moments, the gap's dE/d ln V was on average 1.0 eV from the measured one and its dE/dP 7 meV per GPa, though a soft crystal's error per GPa can be many times that."}, "notes": ["The remaining notes are on the crystal's structure and ground state.", "The gap in r²SCAN is typically 20 to 30% too narrow, by our tests."], "caution": "Some of these results are doubtful; see the notes after them.", "structure": {"cell": {"a": 5.428, "b": 3.783, "c": 10.151, "beta": 101.09}, "sites": [["Li", "2e", 0.0952, 0.25, 0.3549], ["La", "2e", 0.5189, 0.25, 0.8062], ["C", "2e", 0.7201, 0.25, 0.4727], ["C", "2e", 0.9253, 0.25, 0.11], ["N", "2e", 0.1494, 0.25, 0.1597], ["N", "2e", 0.6982, 0.25, 0.066], ["N", "2e", 0.7061, 0.25, 0.3493], ["N", "2e", 0.7461, 0.25, 0.5945]], "relaxed_in": "r²SCAN", "starting_structure": "a calculated one from the Materials Project"}, "values": {"gap_slope_with_pressure_meV_per_GPa": 10.4, "gap_slope_with_log_volume_eV": -0.85, "least_direct_gap_slope_with_log_volume_eV": null, "hydrostatic_bulk_modulus_GPa": 81.4}, "ground_state": {"method": "r²SCAN", "program": "dft", "energy_above_hull_meV_per_atom": 0, "band_gap_eV": 3.51, "magnetic_order": "none"}, "notes_on_the_results": {"notes": ["With 2% less and more volume (steps of 0.02 in ln V), and the shape and atoms relaxed, the pressure changes by +1.69 and −1.57 GPa, which is a bulk modulus of 81.4 GPa. Each 1% of volume changes a by 0.42%, b by 0.32% and c by 0.26%, and the angles too.", "The r²SCAN gap changes by +15 meV when squeezed and by −18 meV when stretched, so dE/d ln V is −0.85 eV and dE/dP is 10.4 meV per GPa.", "The least direct gap changes by +16 meV when squeezed and by −35 meV when stretched. Those make no single slope. The squeezed side alone gives a dE/d ln V of −0.78 eV and the stretched side −1.74, and neither counts as a result.", "A slope of under 1 eV in the volume is within the method's error, so even its sign is unsure."]}, "run_times": {"this_property": ["r²SCAN relaxation in a fixed cell, 9 runs (16 atoms, 180 k-points): from 12 s (4 steps) to 27 s (6 steps) on 16 vCPUs (AMD EPYC), summing to 2.6 min.", "r²SCAN single point with band energies, 2 runs (16 atoms, 48 k-points, bands at 53 k-points): 20 s each on 4 vCPUs (AMD EPYC).", "r²SCAN single point with band energies (16 atoms, 48 k-points, bands at 53 k-points): 6 s on 16 vCPUs (AMD EPYC).", "Together these used 46 vCPU-minutes."]}}